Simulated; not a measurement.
{"formula": "YAl7N8", "space_group": "Cm", "property": "core-level shift in X-ray photoemission", "of": {"line": "N 1s", "reference": "TiN, in space group 225"}, "method": {"name": "r²SCAN without spin–orbit coupling, with a core electron taken out of one atom in a supercell of 64 atoms, and the valence electrons relaxed (ΔSCF). Our own script subtracts the reference crystal's result", "program": "VASP 6.6.1, with our DFT code and pydefect 0.10.1 for a charged supercell's images", "known_error": "In our tests on 31 lines of mostly covalent crystals with a gap and no oxygen or halogen, it missed the measured shifts by 0.3 eV on average, usually too high, and by about 0.9 in diamond, AlN and ZnS, while in ionic oxides most shifts were about 1 eV too high."}, "notes": ["The hole leaves the supercell charged. The screening part includes a correction of +0.50 eV for its periodic images, with the electrons' permittivity of 4.6 to 4.7 that our DFT code gives in r²SCAN.", "Counted from the valence band's top, as the known error's measurements of such crystals are too, a shift tells as much of that top as of the atom's charge. Counted from the Fermi level, as most spectra are, the line would lie higher by up to that top's real distance from the conduction band. The top is r²SCAN's, whose error differs between kinds of state, so a small shift between two crystals with unlike tops may be the functional's.", "The sites of N are numbered as the structure lists them, and a value without a site is the mean over its atoms.", "A positive shift is a higher binding energy than the reference's. The initial-state part is from the level's depth in the ground state, and the screening part is positive where the hole is screened less well than in the reference. Satellites, vibrations and surfaces are left out.", "The level's depth is from the crystal's own cell, and the screening part from two runs of the supercell with the same settings, with the hole and without. There the hole's atom is a species of its own, and the others may have softer PAW files.", "The reference was calculated at its measured structure.", "The remaining notes are on the crystal's structure and ground state.", "The gap in r²SCAN is typically 20 to 30% too narrow, by our tests."], "structure": {"cell": {"a": 10.182, "b": 6.377, "c": 7.505, "beta": 132.21}, "sites": [["Y", "2a", 0, 0, 0], ["Al", "2a", 0.0957, 0, 0.6747], ["Al", "2a", 0.5066, 0, 0.017], ["Al", "2a", 0.5782, 0, 0.6701], ["Al", "4b", 0.2526, 0.2555, 0.5069], ["Al", "4b", 0.3453, 0.2474, 0.1841], ["N", "2a", 0.219, 0, 0.0078], ["N", "2a", 0.285, 0, 0.6752], ["N", "2a", 0.7011, 0, 0.0124], ["N", "2a", 0.7467, 0, 0.6391], ["N", "4b", 0.0348, 0.2706, 0.1953], ["N", "4b", 0.4445, 0.2547, 0.5126]], "relaxed_in": "r²SCAN", "starting_structure": "an ordered model of a disordered alloy, made by putting other elements into a structure from the Materials Project or the Crystallography Open Database and relaxing it with the learned potential PET-OMat"}, "values": {"binding_energy_from_the_valence_band_top_eV": 394.94, "binding_energy_shift_eV": -2.23, "initial_state_part_eV": -3.59, "screening_part_eV": 1.36, "binding_energy_from_the_valence_band_top_by_site_eV": {"N1": 394.75, "N2": 395.32, "N3": 395.36, "N4": 394.45, "N5": 394.55, "N6": 395.25}, "binding_energy_shift_by_site_eV": {"N1": -2.42, "N2": -1.85, "N3": -1.81, "N4": -2.72, "N5": -2.62, "N6": -1.92}, "initial_state_part_by_site_eV": {"N1": -3.75, "N2": -3.16, "N3": -3.07, "N4": -4.12, "N5": -4.02, "N6": -3.3}, "screening_part_by_site_eV": {"N1": 1.33, "N2": 1.31, "N3": 1.26, "N4": 1.4, "N5": 1.4, "N6": 1.38}, "counted_from": "the valence band's top", "reference_counted_from": "the Fermi level"}, "ground_state": {"method": "r²SCAN", "program": "our DFT code", "energy_above_hull_meV_per_atom": 152, "magnetic_order": "none"}, "run_times": {"this_property": ["Our DFT code, r²SCAN DFPT permittivity and Born charges with their ground state (16 atoms, 45 k-points, further k-points of its own for the field's response): 10 s on 16 vCPUs (AMD EPYC).", "pydefect, image-charge correction: 2 s on 4 vCPUs (Intel Xeon).", "Its runs, timed or not, include those on its reference."]}}